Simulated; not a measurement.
{"formula": "TiGaAl2", "space_group": "P4/mmm", "property": "optical response and colour of a metal", "method": {"name": "r²SCAN", "program": "dft", "known_error": "In our tests on 21 metals, its reflectance near 633 nm missed the measured one by 4 percentage points in the median, but by 19 to 28 in copper, TiN and AuAl₂, and in an earlier test by 38 in VN."}, "notes": ["The spectrum is that of independent particles, without local fields or spin–orbit coupling. The free electrons' damping isn't calculated, but taken as 0.1 eV. The transitions between bands are smeared by 0.1 eV, and their lifetimes, which would smooth peaks and dips, are left out.", "A reflectance is a flat surface's at normal incidence, and the colour is that of its mirror reflection in daylight. They and ε are means over polarisations. The film is free-standing and has that mean ε, and the sunlight is AM1.5G. The sphere is far smaller than the wavelength, and a value for a range is a mean over photon energy. The dip is the lowest clear local minimum from 390 to 750 nm, and its place is only rough.", "The lowest plasmon is taken as the first energy at which ε₁ rises through zero with an ε₂ under 2, or under 5 if that zero is sharp. The strongest peak of energy loss can lie far higher. Over 8 eV ε₁ often grazes zero, so the plasmon can be many eV wide, and another zero could have counted. Its energy hasn't been tested against measurement."], "caution": "The crystal's structure or ground state is in some doubt; see the notes after the results.", "values": {"unscreened_plasma_energy_of_free_electrons_eV": 6.03, "polarisation_of_plasmon_and_onset": "none, as they are those of the mean ε", "lowest_plasmon_eV": 16.31, "interband_onset_eV": null, "reflectance_percent": {"450 nm": 47, "550 nm": 50, "633 nm": 43, "650 nm": 43}, "permittivity_at_633_nm": {"ε1": 5.9, "ε2": 15}, "dip_in_reflectance": {"wavelength_nm": 650, "reflectance_percent": 43}, "interband_ε2": {"0.5 eV": 52, "0.75 eV": 29, "1 eV": 19, "1.25 eV": 15, "1.5 eV": 13, "2 eV": 15, "3 eV": 15, "5 eV": 18}, "colour_CIELAB": {"L*": 75, "a*": -6, "b*": 1, "C*": 6}, "sunlight_absorbed_by_an_opaque_piece_percent": 42, "daylight_through_a_10_nm_film_percent": 24, "width_of_hyperbolic_range_eV": 0.0, "absorption_of_a_small_sphere_in_water_um2_per_um3": {"400 to 700 nm": 13, "700 to 1350 nm": 7.8}, "mean_interband_ε2_from_800_to_2500_nm": 23}, "structure": {"cell": {"a": 3.955, "c": 3.91}, "sites": [["Ti", "1a", 0, 0, 0], ["Ga", "1c", 0.5, 0.5, 0], ["Al", "2e", 0, 0.5, 0.5]], "relaxed_in": "r²SCAN", "starting_structure": "a calculated one from the Alexandria database"}, "ground_state": {"method": "r²SCAN", "program": "dft", "energy_above_hull_meV_per_atom": 48, "magnetic_order": "none"}, "notes_on_the_results": {"notes": ["The mean ε₁ first rises through zero at 1.65 eV, but with an ε₂ of 13 that is too damped to count as a plasmon. The lowest zero that is sharp, or has little loss, is the plasmon at 16.31 eV.", "Up to 8 eV, the mean ε₂ of the transitions between bands has local peaks of 20 at 2.3 eV and 21 at 4.4 eV. It is already over 1 at 0.3 eV, the lowest energy that is looked at, so no onset is given. A clear window, in which it stays under 1 just above the plasmon, is looked for only where the plasmon lies under 5 eV.", "At 633 nm, depending on the polarisation, it reflects 45% across c and 40% along c, a contrast of 6 points by the unrounded values.", "Between 0.5 and 5 eV, a small sphere of it in water absorbs with its most prominent peak at 1.60 eV, where its cross-section for each volume is 13 μm² per μm³ and ε is −2.0 + 10i for the polarisation that absorbs most. By 5 eV that cross-section has risen further, to 29. The sphere's plasmon needs ε₁ near −3.5 and a small ε₂.", "From 4.40 eV to 4.51 eV, ε₁ is negative for one polarisation and positive for another. But to count as hyperbolic it has to be larger in size than ε₂ in both, and no such range is 0.05 eV wide. Within that stretch it comes nearest at 4.45 eV, where ε is 1.2 + 19i across c and −1.6 + 24i along c.", "The remaining notes are on the crystal's structure and ground state.", "The crystal lies 48 meV per atom above another structure of this formula, one from OQMD in space group I4/mmm."]}, "run_times": {"this_property": ["r²SCAN single point with independent-particle optics (4 atoms, 972 k-points, 42 bands, k·p interpolation between the k-points): 46 s on 4 vCPUs (Intel Xeon)."]}}